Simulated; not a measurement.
{"material": "amorphous Zr₆₃Ti₃₇", "nominal_atomic_percent": {"Ti": 37.0, "Zr": 63.0}, "how_its_cells_were_made": "The learned potential PET-MAD-S 1.6 cooled 6 melts of about 100 atoms (starting temperature 1600 to 1800 K) at 39 to 130 K/ps, with its pressure corrected to DFT's, to 45% of their starting temperature, and then to 300 K in a few ps. VASP, in r²SCAN at one k-point, without spin, then relaxed each glass's atoms and volume at 0 K. So fast a quench leaves more disorder than a real glass has, and the composition may really crystallise or unmix.", "cell": "Number 3 of 5. One cell's values scatter about the glass's.", "atoms_in_the_cell": {"Ti": 37, "Zr": 63}, "structure": {"method": "A learned potential's quench, relaxed in r²SCAN by VASP.", "cubic_cell_side_angstrom": 12.823, "positions_angstrom": {"Ti": [[9.21, 1.09, 9.47], [2.62, 0.85, 2.71], [7.26, 9.42, 10.0], [3.31, 8.07, 7.88], [5.36, 12.13, 6.5], [0.94, 0.87, 9.98], [11.29, 2.62, 9.66], [1.29, 11.53, 11.52], [6.58, 8.12, 12.34], [11.81, 12.3, 8.94], [5.04, 10.05, 8.34], [3.77, 12.82, 10.67], [6.35, 7.45, 8.04], [2.9, 12.34, 8.25], [6.25, 12.31, 1.91], [1.36, 11.3, 3.87], [0.35, 3.94, 5.45], [0.96, 3.05, 2.32], [2.38, 4.37, 7.36], [1.67, 8.19, 11.48], [7.3, 6.74, 1.83], [9.35, 11.37, 9.83], [4.8, 5.12, 8.75], [0.96, 2.06, 7.49], [2.36, 6.09, 9.64], [9.64, 1.11, 4.42], [1.93, 7.32, 1.47], [3.13, 2.18, 9.25], [0.91, 3.72, 9.73], [11.36, 3.41, 3.66], [11.27, 10.8, 0.87], [9.0, 11.77, 2.03], [3.01, 10.51, 6.2], [4.88, 2.08, 2.13], [0.46, 12.27, 6.6], [11.86, 4.79, 7.73], [4.76, 7.6, 10.16]], "Zr": [[8.32, 0.25, 12.22], [0.29, 0.17, 1.4], [9.16, 4.55, 2.3], [11.3, 5.23, 10.69], [12.6, 8.45, 3.31], [7.8, 10.07, 7.34], [4.12, 6.16, 5.93], [3.72, 10.02, 10.96], [4.28, 9.18, 1.09], [4.74, 6.79, 2.97], [5.53, 1.35, 12.36], [1.35, 9.96, 8.94], [12.02, 5.63, 1.79], [7.72, 1.78, 2.28], [9.65, 9.14, 5.07], [0.01, 1.15, 4.38], [7.05, 5.77, 10.55], [5.53, 9.06, 5.55], [6.52, 12.45, 9.27], [3.37, 4.31, 1.45], [9.3, 6.85, 7.3], [2.23, 1.86, 12.45], [11.18, 6.25, 4.96], [3.48, 12.02, 0.61], [6.52, 4.23, 0.55], [4.83, 2.4, 7.13], [3.29, 3.43, 4.48], [12.13, 3.14, 12.6], [10.78, 9.57, 8.02], [1.67, 5.76, 3.73], [1.21, 9.97, 1.1], [11.31, 11.33, 3.79], [7.0, 9.47, 2.52], [0.07, 9.66, 6.0], [9.05, 3.22, 11.73], [1.0, 6.86, 6.46], [4.21, 6.47, 12.65], [11.82, 9.96, 10.82], [9.05, 4.06, 5.37], [6.32, 4.17, 3.67], [10.05, 12.02, 6.64], [11.21, 0.24, 11.69], [10.97, 2.12, 6.81], [9.01, 9.72, 12.47], [7.66, 11.62, 4.57], [7.59, 6.84, 4.72], [6.64, 4.77, 6.73], [9.85, 8.26, 2.24], [10.48, 1.56, 1.58], [12.57, 7.34, 9.14], [4.33, 11.21, 3.63], [5.72, 1.28, 4.57], [1.29, 5.3, 12.31], [8.99, 4.21, 8.72], [7.84, 1.38, 6.85], [4.14, 3.95, 11.21], [6.56, 2.65, 9.71], [11.83, 7.91, 12.77], [2.68, 8.54, 4.23], [2.79, 0.72, 5.63], [6.18, 11.06, 12.11], [9.56, 7.71, 10.09], [9.26, 6.33, 12.72]]}}, "density": {"method": "The volume that VASP's r²SCAN gave after the learned potential's quench.", "known_error": "Against 31 measured amorphous metals it was 3% high on average, and its root-mean-square error in a change was 9%.", "g_per_cm3": 5.92}, "resistivity": {"method": "Calculated by the Kubo–Greenwood formula, in r²SCAN without spin, by our plane-wave PAW DFT code, at 500 eV on a shifted 3×3×3 mesh. The formula's delta function is broadened to a half-width of 0.1 eV at 1/e of its height. The conductivity is averaged over the axes. The structure is VASP's relaxed one, with no thermal motion, so the temperature enters only by the Fermi function. Spin–orbit coupling, localisation beyond the cell, and a real sample's impurities, voids and surfaces are left out.", "known_error": "It narrowly missed our bar on 93 measured amorphous metals with under 40% of Mn, Fe and Co. It was about 10% low on average, and the root-mean-square error of the logarithm was 26% (32% among films), against 53% for one constant. By a split made afterwards, the 71 that are based on transition metals give 21% against 28%, with 83% of clearly different pairs in the right order, where our bar is 85%. All ten that measure over 300 µΩ cm came out at 0.4 to 0.7 of that. Only one of the 93 held nitrogen, and none was a boride or phosphide of an early transition metal.", "cautions": ["Some of these results are doubtful; see the notes after them."], "at_300_k_microohm_cm": 159.0, "at_other_broadenings_microohm_cm": {"0.05 eV": 161.0, "0.2 eV": 150.0, "0.4 eV": 142.0}, "notes_on_the_results": {"cautions": ["In this cell, the program found no broadening at which the conductivity is level at 300 K.", "Among the checked alloys that were calculated at 100 to 200 µΩ cm, one constant did as well as this method (22%), so a small difference from another such alloy may not be real."]}}, "density_of_states": {"method": "Our sums over the same levels, in r²SCAN without spin, by our plane-wave PAW DFT code, each broadened by exp(−x²/s²) with s = 0.15 eV, and counting both spins.", "known_error": "It wasn't checked against measurements. A measured Sommerfeld coefficient is larger than the bare one, by the electrons' coupling to vibrations and spins.", "at_the_fermi_level_per_ev_and_atom": 1.2}, "run_times": ["r²SCAN ground state and Kubo–Greenwood sums in our DFT code (100 atoms): 460 s on 16 vCPUs (AMD EPYC)."]}